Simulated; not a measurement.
{"material": "amorphous Si₂₁Ag₁₅Te₅₆Se₈", "nominal_atomic_percent": {"Ag": 15.0, "Se": 8.0, "Si": 21.0, "Te": 56.0}, "how_its_cells_were_made": "The learned potential PET-MAD-S 1.6 cooled 6 melts of about 100 atoms (starting temperature 1300 to 1700 K) at 15 to 19 K/ps, under 1 GPa and with its pressure corrected to DFT's, to 45% of their starting temperature, and then to 300 K in a few ps. VASP, in r²SCAN+rVV10 without spin, then relaxed each glass's atoms and volume at 0 K. The melts were cooled under a load, which was chosen to bring six trial glasses near their measured densities. So fast a quench leaves more disorder than a real glass has, and the composition may really crystallise or unmix.", "cell": "Number 1 of 6. One cell's values scatter about the glass's.", "atoms_in_the_cell": {"Ag": 14, "Se": 8, "Si": 20, "Te": 54}, "structure": {"method": "A learned potential's quench, last relaxed in r²SCAN+rVV10 by our DFT code.", "cubic_cell_side_angstrom": 14.256, "positions_angstrom": {"Ag": [[12.61, 7.31, 12.68], [4.88, 13.72, 11.3], [4.5, 11.43, 7.53], [13.87, 6.01, 4.77], [9.44, 11.63, 2.88], [10.21, 11.32, 6.78], [6.36, 4.72, 3.72], [5.99, 0.89, 1.11], [12.8, 13.2, 10.52], [13.19, 2.3, 14.1], [8.85, 2.42, 8.09], [13.93, 1.14, 4.1], [1.61, 13.04, 14.18], [0.96, 5.18, 9.56]], "Se": [[9.38, 5.23, 11.99], [6.71, 5.71, 6.14], [1.22, 0.51, 7.05], [4.32, 8.71, 4.76], [10.44, 12.37, 11.99], [10.82, 7.35, 0.27], [13.59, 14.01, 13.36], [13.88, 11.33, 5.78]], "Si": [[3.3, 4.27, 13.21], [13.07, 13.05, 4.39], [7.99, 1.64, 12.35], [2.17, 2.0, 10.13], [6.71, 8.51, 1.84], [2.54, 2.28, 6.37], [3.65, 13.58, 4.08], [6.48, 9.03, 4.13], [11.95, 10.1, 5.45], [12.18, 3.19, 9.74], [13.22, 11.84, 2.4], [11.64, 10.95, 13.33], [7.84, 7.53, 5.35], [10.07, 9.2, 13.58], [4.33, 1.36, 5.05], [9.99, 10.95, 10.27], [12.27, 12.74, 0.47], [2.38, 14.23, 8.96], [7.8, 4.97, 10.34], [10.95, 5.11, 10.28]], "Te": [[9.31, 5.32, 8.34], [1.37, 6.46, 7.0], [7.5, 3.09, 0.14], [10.93, 0.98, 9.58], [1.21, 7.76, 3.32], [10.22, 13.94, 1.29], [7.82, 6.23, 1.9], [3.12, 11.81, 12.25], [7.14, 11.45, 4.59], [14.21, 2.76, 11.2], [1.14, 3.5, 4.66], [5.01, 7.44, 7.88], [6.92, 2.54, 10.24], [3.73, 6.6, 3.19], [6.93, 13.75, 13.06], [14.01, 5.15, 0.11], [11.91, 7.67, 6.19], [10.53, 1.55, 12.39], [5.51, 10.42, 12.92], [13.71, 9.96, 12.31], [12.49, 5.04, 2.47], [3.42, 9.42, 9.27], [11.83, 2.22, 2.27], [1.34, 11.05, 1.89], [0.96, 8.89, 8.08], [8.42, 12.33, 8.8], [0.5, 8.68, 0.61], [1.78, 0.12, 2.52], [10.54, 13.28, 4.95], [5.73, 5.1, 13.57], [10.1, 3.08, 5.54], [1.12, 12.31, 9.95], [9.05, 8.8, 7.2], [12.2, 1.35, 6.38], [6.69, 10.02, 8.43], [6.64, 1.21, 6.15], [4.68, 2.68, 2.9], [9.81, 6.92, 3.91], [5.55, 12.79, 2.54], [11.72, 9.82, 2.89], [12.82, 6.72, 10.05], [2.21, 4.15, 1.3], [4.84, 13.96, 8.57], [3.29, 1.82, 12.4], [9.07, 8.83, 11.25], [2.87, 11.68, 5.41], [3.34, 3.58, 8.47], [8.12, 10.36, 0.69], [2.25, 6.1, 11.93], [12.04, 10.81, 8.88], [4.53, 8.52, 0.58], [5.64, 6.32, 10.49], [13.03, 3.91, 7.47], [8.1, 2.18, 3.89]]}}, "density": {"method": "The volume that VASP's r²SCAN+rVV10 gave after the learned potential's quench.", "known_error": "It was about 4% under the measured density in 32 chalcogenide glasses and films.", "g_per_cm3": 5.5}, "thermal_conductivity": {"method": "Calculated by the harmonic theory of Allen and Feldman, in r²SCAN+rVV10 without spin, by our plane-wave PAW DFT code. That relaxed the cell's atoms again at its volume, to 0.003 eV/Å, and found its force constants by perturbation theory, at 420 eV and Γ. They were interpolated to 4×4×4 wavevectors. The long-ranged forces of the Born charges are left out in this cell, where the filled and empty levels at that k-point, which may be a defect's, lie within 0.5 eV, and the levels there are smeared by 0.05 eV. A mode's diffusivity sums its couplings to the others by the heat flux, and we gave that sum's delta function a Gaussian's standard deviation of 0.34 meV, which is four spacings of the lower half of the modes. The modes have Bose–Einstein statistics, and the structure is frozen at every temperature. Anharmonicity, the long free paths of sound waves, any electrons' heat and a film's interfaces are left out.", "known_error": "It usually reads low, and it failed its check on changes. For about 35 chalcogenide glasses and films at room temperature, it gave a median of about 0.75 of the measured value, and 0.6 to 1.15 for eight in ten. Most bulk selenides read about 0.7, as did Ge₂Sb₂Te₅, the best-measured film, while one laboratory's films and two Te-rich glasses mostly read high. It followed the changes among bulk Ge–Ga–Se glasses, but among like tellurides it did worse than assuming none. Other temperatures are unchecked, and many such glasses soften or crystallise below 600 K.", "at_300_k_w_per_m_k": 0.144, "along_x_y_and_z_at_300_k_w_per_m_k": [0.143, 0.129, 0.161], "by_temperature_w_per_m_k": {"100 K": 0.135, "150 K": 0.141, "200 K": 0.143, "250 K": 0.144, "300 K": 0.144, "400 K": 0.145, "500 K": 0.145, "600 K": 0.146}}, "run_times": ["r²SCAN+rVV10 relaxation, perturbation theory and Allen–Feldman sums in our DFT code (96 atoms): 3,091 s on 16 vCPUs (AMD EPYC)."]}